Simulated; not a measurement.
{"formula": "AmS2O9", "space_group": "P-1", "property": "Bader charges", "method": {"name": "r²SCAN, with Bader's analysis of the density", "program": "our DFT code", "known_error": "In our tests on over 100 crystals, our DFT code's and VASP's mean charges of an element differed by 0.01 e in the median, and by about 0.3 e at most, in perchlorates, where our DFT code's match a calculation with all the electrons."}, "notes": ["Sites are numbered by element in the order of the structure's list, and are given only where an element's atoms differ by 0.05 e or more.", "A Bader charge is not an oxidation state: in a salt it's usually smaller, and in an alloy it also counts how the atoms share the space.", "Our own script averages the atoms' charges, and gives any maximum of the density on a bond between two like atoms of a non-metal or metalloid to those atoms.", "The values leave out spin–orbit coupling.", "The remaining notes are on the crystal's structure and ground state.", "Nearly all the compounds of Am from which the hull is built are copies of like elements' compounds, so a missing competing phase is likelier than usual.", "A partly filled 5f shell has several states in r²SCAN, and a calculation can end in one that is up to 0.1 eV per atom above the lowest, with another gap and another ranking of the magnetic orders. In our tests against measurement, r²SCAN bound trivalent americium too weakly, by about 0.8 eV for each Am atom, and tetravalent by 0.4. So it can make americium divalent where it really isn't.", "r²SCAN puts the filled 5f levels of americium too high and the empty ones too low, so the real gap may be much wider than r²SCAN's, as it was by 1.5 to 2 eV in our tests of three dioxides.", "r²SCAN can choose the wrong magnetic order, or give one to a crystal that really has none."], "caution": "The crystal's structure or ground state is in some doubt; see the notes after the results.", "values": {"mean_charges_e": {"Am": 2.72, "S": 4.02, "O": -1.19}, "charges_of_unlike_sites_e": {"S1": 4.06, "S2": 3.97, "O1": -0.63, "O2": -1.38, "O3": -1.38, "O4": -1.38, "O5": -1.27, "O6": -1.36, "O7": -1.35, "O8": -1.37, "O9": -0.63}, "mean_basin_volumes_Å3": {"Am": 14.3, "S": 3.8, "O": 15.8}}, "structure": {"cell": {"a": 6.4, "b": 6.807, "c": 8.044, "alpha": 88.04, "beta": 79.29, "gamma": 76.3}, "sites": [["Am", "2i", 0.2049, 0.2094, 0.2546], ["S", "2i", 0.0179, 0.7543, 0.1468], ["S", "2i", 0.4005, 0.2538, 0.6489], ["O", "2i", 0.0327, 0.7877, 0.6065], ["O", "2i", 0.0232, 0.2912, 0.0169], ["O", "2i", 0.0977, 0.5736, 0.2391], ["O", "2i", 0.1469, 0.903, 0.139], ["O", "2i", 0.212, 0.1305, 0.7422], ["O", "2i", 0.3328, 0.3197, 0.4886], ["O", "2i", 0.3964, 0.4122, 0.7609], ["O", "2i", 0.4071, 0.9132, 0.3766], ["O", "2i", 0.4428, 0.2046, 0.1161]], "relaxed_in": "r²SCAN", "starting_structure": "a guess, made by putting other elements into another crystal's structure, with its cell estimated from like compounds, by learned potentials and a fit to DFT's volumes"}, "ground_state": {"method": "r²SCAN", "program": "our DFT code", "energy_above_hull_meV_per_atom": 71, "magnetic_order": "ferromagnetic", "kind_of_order_is_decided_in_this_method": false}, "notes_on_the_results": {"notes": ["The remaining notes are on the crystal's structure and ground state.", "The ground state's moments on americium are the spins alone, without the orbital moments that spin–orbit coupling brings. The real moments on americium, and their order, may be quite different, or they may vanish.", "The magnetic order is undecided, since the lowest states are too close to rank with confidence."]}, "run_times": {"this_property": ["Our DFT code, r²SCAN single point with Bader charges (24 atoms, 144 k-points, spin-polarised): 46 s on 16 vCPUs (AMD EPYC)."]}}